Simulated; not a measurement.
{"formula": "In11Sn", "space_group": "P6/mmm", "property": "optical response and colour of a metal", "method": {"name": "r²SCAN", "program": "dft", "known_error": "In our tests on 21 metals, its reflectance near 633 nm missed the measured one by 4 percentage points in the median, but by 19 to 28 in copper, TiN and AuAl₂, and in an earlier test by 38 in VN."}, "notes": ["The spectrum is that of independent particles, without local fields or spin–orbit coupling. The free electrons' damping isn't calculated, but taken as 0.1 eV. The transitions between bands are smeared by 0.1 eV, and their lifetimes, which would smooth peaks and dips, are left out.", "A reflectance is a flat surface's at normal incidence, and the colour is that of its mirror reflection in daylight. They and ε are means over polarisations. The film is free-standing and has that mean ε, and the sunlight is AM1.5G. The sphere is far smaller than the wavelength, and a value for a range is a mean over photon energy.", "The lowest plasmon is taken as the first energy at which ε₁ rises through zero with an ε₂ under 2, or under 5 if that zero is sharp. The strongest peak of energy loss can lie far higher. Over 8 eV ε₁ often grazes zero, so the plasmon can be many eV wide, and another zero could have counted. Its energy hasn't been tested against measurement.", "The remaining notes are on the crystal's structure and ground state.", "r²SCAN puts grey tin, the reference for Sn, about 0.1 eV per atom too far below white tin, the metal (against the real difference in Mehl et al., arXiv:2010.07168). So a metal's formation energy can be about 0.1 eV too high for each Sn atom, as our fit to measured intermetallics also finds, with a wide scatter. That changes its energy above the hull only where elemental Sn is a competing phase."], "structure": {"cell": {"a": 10.735, "c": 3.2}, "sites": [["In", "2c", "1/3", "2/3", 0], ["In", "3f", 0.5, 0, 0], ["In", "6m", 0.1695, 0.339, 0.5], ["Sn", "1a", 0, 0, 0]], "relaxed_in": "r²SCAN", "starting_structure": "a calculated one from the Alexandria database"}, "values": {"unscreened_plasma_energy_of_free_electrons_eV": 8.4, "least_unscreened_plasma_energy_over_polarisations_eV": 7.78, "polarisation_of_plasmon_and_onset": "across c", "lowest_plasmon_eV": 11.2, "interband_onset_eV": null, "reflectance_percent": {"450 nm": 91, "550 nm": 91, "633 nm": 90, "650 nm": 90}, "permittivity_at_633_nm": {"ε1": -43, "ε2": 16}, "interband_ε2": {"0.5 eV": 181, "0.75 eV": 93, "1 eV": 65, "1.25 eV": 54, "1.5 eV": 31, "2 eV": 14, "3 eV": 3.7, "5 eV": 0.85}, "plasmonic_quality_−ε1/ε2_at_633_nm": 2.7, "colour_CIELAB": {"L*": 96, "a*": 0, "b*": 0, "C*": 0}, "sunlight_absorbed_by_an_opaque_piece_percent": 9, "daylight_through_a_10_nm_film_percent": 14, "width_of_hyperbolic_range_eV": 0.0, "absorption_of_a_small_sphere_in_water_um2_per_um3": {"400 to 700 nm": 3.2, "700 to 1350 nm": 0.92}, "mean_interband_ε2_from_800_to_2500_nm": 75}, "ground_state": {"method": "r²SCAN", "program": "dft", "energy_above_hull_meV_per_atom": 53, "magnetic_order": "none"}, "notes_on_the_results": {"notes": ["The free electrons' plasma energy is 8.40 eV (8.7 across c and 7.8 along c). The plasmon is given for light polarised across c, where the crystal conducts best. With the transitions between bands, the lowest plasmon lies at 11.20 eV, where that polarisation's ε₁ rises through zero and ε₂, with the free electrons' part, is 0.11.", "For light polarised across c, the ε₂ of the transitions between bands is already over 1 at 0.3 eV, the lowest energy that is looked at, so no onset is given. A clear window, in which it stays under 1 just above the plasmon, is looked for only where the plasmon lies under 5 eV.", "The absorption of a small sphere of it in water has no strong, clear peak between 0.5 and 5 eV, but rises to 79 μm² per μm³ by 5 eV. The sphere's plasmon needs ε₁ near −3.5 and a small ε₂."]}, "run_times": {"this_property": ["r²SCAN single point with independent-particle optics (12 atoms, 224 k-points, 172 bands, k·p interpolation between the k-points): 2.6 min on 4 vCPUs (AMD EPYC)."]}}